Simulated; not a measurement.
{"formula": "Y2HfCo2", "space_group": "Immm", "property": "Bader charges", "method": {"name": "r²SCAN, with Bader's analysis of the density", "program": "our DFT code", "known_error": "In our tests on over 100 crystals, our DFT code's and VASP's mean charges of an element differed by 0.01 e in the median, and by about 0.3 e at most, in perchlorates, where our DFT code's match a calculation with all the electrons."}, "notes": ["A Bader charge is not an oxidation state: in a salt it's usually smaller, and in an alloy it also counts how the atoms share the space.", "Our own script averages the atoms' charges, and gives any maximum of the density on a bond between two like atoms of a non-metal or metalloid to those atoms.", "Electrons between the atoms, as in an electride, count as an atom's unless the density has a maximum there.", "The values leave out spin–orbit coupling.", "The remaining notes are on the crystal's structure and ground state.", "r²SCAN puts the magnetic metals Cr, Fe and Co too low in energy beside many of their compounds, so one that has been made can seem unstable, most of all where that element is among its competing phases.", "r²SCAN can give a metal moments that are too large, or that the real one lacks, and can choose the wrong order."], "values": {"mean_charges_e": {"Y": 1.46, "Hf": 0.39, "Co": -1.66}, "mean_basin_volumes_Å3": {"Y": 17.0, "Hf": 22.6, "Co": 22.8}}, "structure": {"cell": {"a": 3.821, "b": 5.714, "c": 9.353}, "sites": [["Y", "4i", 0, 0, 0.2981], ["Hf", "2b", 0, 0.5, 0.5], ["Co", "4g", 0, 0.2993, 0]], "relaxed_in": "r²SCAN", "starting_structure": "a calculated one from the Alexandria database"}, "ground_state": {"method": "r²SCAN", "program": "our DFT code", "energy_above_hull_meV_per_atom": 142, "magnetic_order": "antiferromagnetic"}, "run_times": {"this_property": ["Our DFT code, r²SCAN single point with Bader charges (10 atoms, 480 k-points, spin-polarised): 68 s on 16 vCPUs (AMD EPYC)."]}}